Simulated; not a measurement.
{"formula": "Na2UO2Cl4", "space_group": "C2/m", "property": "electric field gradients and quadrupole couplings", "method": {"name": "r²SCAN+rVV10", "program": "dft", "known_error": "In our tests on 74 crystals, 83 quadrupole couplings of various elements lay typically 10% from the measured ones, and within 25% four times in five, though small ones can be far off."}, "notes": ["The gradients are for atoms at rest. Vzz is the tensor's principal value of largest size. A coupling is the size of eQVzz/h, for the isotope's tabulated quadrupole moment Q (Stone, IAEA, INDC(NDS)-0833, 2021). The gradients are calculated with harder PAW data than usual, which can change the gradients at elements other than U by about a tenth.", "Spin–orbit coupling is left out, which can move the gradients at and beside U. In our tests it moved some heavy elements' by next to nothing, and Bi's in Bi₂Se₃ by over half.", "The remaining notes are on the crystal's structure and ground state.", "Where empty 5f levels set the gap, that in r²SCAN+rVV10 can be far narrower than a hybrid functional's, and we haven't tested it against measurement.", "With spin–orbit coupling a gap in r²SCAN+rVV10 is usually too narrow, so it needn't be nearer the real one than the gap without."], "caution": "Some of these results are doubtful; see the notes after them.", "structure": {"cell": {"a": 11.469, "b": 7.446, "c": 6.308, "beta": 106.11}, "sites": [["Na", "4i", 0.2249, 0, 0.6258], ["U", "2a", 0, 0, 0], ["O", "4i", 0.1324, 0, 0.904], ["Cl", "8j", 0.098, 0.244, 0.3062]], "relaxed_in": "r²SCAN+rVV10", "starting_structure": "a calculated one from the Alexandria database"}, "values": {"sites": {"Na": {"Vzz_1e21_V_per_m2": -0.159, "asymmetry": 0.85, "isotope": "23Na", "quadrupole_coupling_size_MHz": 0.4, "highest_NQR_line_MHz": 0.223}, "U": {"Vzz_1e21_V_per_m2": 71.7, "asymmetry": 0.22, "Vzz_axis": "towards a neighbouring O"}, "O": {"Vzz_1e21_V_per_m2": 0.92, "asymmetry": 0.05, "isotope": "17O", "quadrupole_coupling_size_MHz": 0.567, "highest_NQR_line_MHz": 0.17}, "Cl": {"Vzz_1e21_V_per_m2": -5.77, "asymmetry": 0.85, "isotope": "35Cl", "quadrupole_coupling_size_MHz": 11.4, "highest_NQR_line_MHz": 6.35}}}, "ground_state": {"method": "r²SCAN+rVV10", "program": "dft", "energy_above_hull_meV_per_atom": 57, "magnetic_order": "none"}, "notes_on_the_results": {"notes": ["Where the asymmetry is near 1, Vzz's sign and axis say little."]}, "run_times": {"this_property": ["r²SCAN+rVV10 single point with electric field gradients (9 atoms, 150 k-points, 800 eV cutoff): 2.7 min on 4 vCPUs (Intel Xeon)."]}}